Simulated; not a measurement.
{"title": "Al(CH₃)₃(g) → Al(CH₃)₂* + CH₃*, at two bonded surface atoms (bare Si and bare C) on otherwise H-covered 4H-SiC(11-20)", "sort": "dissociative adsorption", "process": "epitaxy on 4H-SiC from the vapour, or its doping, pretreatment or contamination", "equation": "Al(CH₃)₃(g) → Al(CH₃)₂* + CH₃*", "surface": "H-covered 4H-SiC(11-20): the unreconstructed a-plane. Each dangling bond bears H, except at the reacting site. The site is two bonded surface atoms (Si and C), which are bare. What it costs to uncover a site isn't counted. In the equation, * marks a group on the surface.", "molecules": ["trimethylaluminium"], "series": [{"series": "dissociative adsorption, as the face changes (reaction: Al(CH₃)₃(g) → Al(CH₃)₂* + CH₃*; crystal: 4H-SiC; cover of the other sites: H)", "what_changes": "the face", "here": "(11-20), at two bonded surface atoms (bare Si and bare C)"}, {"series": "dissociative adsorption, as the reaction changes (crystal: 4H-SiC; face: (11-20); cover of the other sites: H; at two bonded surface atoms (bare Si and bare C))", "what_changes": "the reaction", "here": "Al(CH₃)₃(g) → Al(CH₃)₂* + CH₃*"}], "method": {"slab": "The slab has 5 atomic layers, and was built at the bulk's r²SCAN+rVV10 lattice constants. Its lowest layer is held, as is the underside's ending of H. The top's reconstruction and cover were chosen, and weren't tested against others. For this record DFT relaxed all but the 32 held atoms of the slab's 110 (Si₄₀C₄₀H₃₀), in a periodic cell of 10.65 by 10.07 Å at 90° (1.07 nm²) that is 25 Å high.", "dft": "Plane-wave PAW DFT in our DFT code, with a cutoff of 510 eV (around which the plane waves fade out), a 2×2 mesh of k-points shifted from Γ by 0.5 and 0.5 of a step, Gaussian smearing of 0.02 eV and a dipole correction. Each gas is one molecule in a box, at the same cutoff. Structures were converged on r²SCAN+rVV10's own forces, to 0.03 eV/Å unless a doubt says otherwise, by our optimiser, in which a learned potential only chooses the next point. Each energy is then a single point with a search for lower electronic states, magnetic ones included. The values in HSE06-D3(BJ), rev-vdW-DF2, RPBE and ωB97M-V are such single points on r²SCAN+rVV10's structures, and not those methods' own minima or saddles. RPBE has no dispersion term, so can put a state that dispersion binds, as it does a large adsorbed molecule, far too high. The values on a finer k-mesh are single points on the same structures. VASP 6.6.1 repeated r²SCAN+rVV10's single points, with its own PAW datasets and a cutoff of 600 eV.", "search": "Paths were searched with the potential PET-MAD (PET-MAD-S 1.6, learned from r²SCAN without spin), with D3(BJ) added. From 2 choices of reacting atoms it relaxed 80 poses with the bonds half made, tried to climb from 16 of them to saddles, and drove the bonds from 10 other starts, and found 8 paths, repeats included. The choices were of these sorts: Al(CH₃)₂ goes to the Si atom and CH₃ to the C atom; Al(CH₃)₂ goes to the C atom and CH₃ to the Si atom. One of the lowest paths was then tried in DFT. A lower path, or another reaction altogether, may exist. Any barrier between the gas and the path's start wasn't searched for in DFT."}, "known_errors": ["This sort of step missed our check against measurements. Against 3 measured activation energies of hydrides' and HCl's sticking on Si(001) and Ge(001), with zero-point terms added and the lowest of our mechanisms for each, r²SCAN+rVV10 was off by 0.33 eV on average (98% of their mean size), and too low in each. On the same structures the error was 0.26 eV (77%) in HSE06-D3(BJ), 0.21 eV (62%) in rev-vdW-DF2, 0.19 eV (57%) in RPBE. An apparent activation energy of sticking is only a rough measure of the saddle's energy from the gas.", "In 94 random steps of this kind, a second search with two to four times the tries found a path more than 0.1 eV lower, or one with no barrier, in 6, where barriers averaged 1.0 eV. Six slower ones hadn't ended, and neither search can find a mechanism that wasn't among its routes.", "On our structures, mostly of non-metals, VASP's single points repeated 133 of r²SCAN+rVV10's barriers to 0.008 eV on average (1% of their mean size), and 159 reaction energies to 0.012 eV (1%). A finer k-mesh moved such values by under 0.01 eV on average (under 1%), and by 0.17 eV at most.", "Energies are electronic ones, extrapolated to no smearing, with no zero-point, thermal or entropy terms and no spin–orbit coupling. They hold for this slab and coverage, and the slab's size wasn't varied for this case."], "reacting_bonds": {"site_and_mechanism": "Al(CH₃)₂ goes to the C atom and CH₃ to the Si atom", "bonds_to_form": ["Al111–C8", "C112–Si9"], "bonds_to_break": ["Al111–C112"]}, "outcome": "No barrier was found along this path. DFT followed it downhill to the reacted state. It starts 0.49 eV below the reactants apart, with the gas's nearest atom 2.4 Å from one of the surface's. The gas can also stay whole, as the adsorbed complex, and the barrier from that is unknown.", "values": [{"quantity": "barrier from the path's start to its end", "definition": "No saddle was found, in r²SCAN+rVV10. The other methods didn't test that.", "eV": {"r²SCAN+rVV10": 0.0}}, {"quantity": "adsorption energy", "definition": "The energy of the adsorbed complex less that of the reactants apart. It's negative where the gas binds, before it reacts. Only places near the reacting sites were searched.", "eV": {"r²SCAN+rVV10": -0.9, "HSE06-D3(BJ)": -1.08, "rev-vdW-DF2": -0.79, "RPBE": 0.15, "ωB97M-V": -0.96, "r²SCAN+rVV10 on a finer k-mesh": -0.9, "r²SCAN+rVV10 in VASP": -0.92}, "agreement": "The slab's 4 methods with dispersion agree on the sign, and span 0.29 eV, or 32% of r²SCAN+rVV10's value. RPBE, without dispersion, has the opposite sign to r²SCAN+rVV10."}, {"quantity": "reaction energy", "definition": "The energy of the path's end less that of the reactants apart. It's negative where the step releases energy. The product is the minimum in which this path ends, and may not be the lowest.", "eV": {"r²SCAN+rVV10": -3.3, "HSE06-D3(BJ)": -3.57, "rev-vdW-DF2": -3.07, "RPBE": -1.84, "ωB97M-V": -3.46, "r²SCAN+rVV10 on a finer k-mesh": -3.3, "r²SCAN+rVV10 in VASP": -3.33}, "agreement": "The slab's 4 methods with dispersion agree on the sign, and span 0.50 eV, or 15% of r²SCAN+rVV10's value. RPBE, without dispersion, has the same sign as r²SCAN+rVV10."}], "states": {"about": "All of these are r²SCAN+rVV10's, unless a key names another method. An atom's number is its place in the cell, and a bonded neighbour is any atom within about 1.3 times the sum of the covalent radii, which at a saddle can be a mere contact. Energies count from the surface before the step, with any arriving gas far away. Stiff vibrations are the harmonic ones above 1300 cm⁻¹, of the atoms around the reacting bonds alone. A slab's gap and edges are those of the whole thin slab at its k-points, surface states and underside included, so they aren't the material's own. Those points omit Γ, so they can overstate even the slab's gap, and serve only to compare states. Where a molecule has no bound empty level, its LUMO is a state of its box. The dipole is the whole cell's, and is positive where its positive end is on top.", "in_order": [{"state": "the surface before the step", "is": "a minimum", "bonded_neighbours_Å": {"C8": "Si9 1.73, Si6 1.82, Si26 1.84", "Si9": "C8 1.73, C11 1.83, C23 1.83"}, "bader_charges_e": {"C8": -2.76, "Si9": 2.71}, "gap_eV": {"r²SCAN+rVV10": 2.04, "HSE06-D3(BJ)": 2.71}, "band_edges_from_the_vacuum_eV": {"r²SCAN+rVV10": {"highest_filled": -5.06, "lowest_empty": -3.02}, "HSE06-D3(BJ)": {"highest_filled": -5.43, "lowest_empty": -2.73}}, "dipole_e_Å": -0.06}, {"state": "the arriving gas", "is": "a molecule of AlC₃H₉", "lengths_Å": {"Al111–C112": 1.95}, "stiff_vibrations_per_cm": [1443, 1447, 3010, 3071, 3097], "bonded_neighbours_Å": {"Al111": "C120 1.95, C116 1.95, C112 1.95", "C112": "H114 1.09, H115 1.09, H113 1.10, Al111 1.95"}, "bader_charges_e": {"Al111": 2.35, "C112": -0.75}, "homo_lumo_gap_eV": {"r²SCAN+rVV10": 5.76, "HSE06-D3(BJ)": 6.41}}, {"state": "the adsorbed complex", "is": "a minimum off the path, the lowest that was found with the gas whole, which may lie at another site", "energy_eV": -0.9, "lengths_Å": {"Al111–C112": 1.96, "Al111–H102": 1.88, "H121–Si9": 2.03}, "stiff_vibrations_per_cm": [1445, 1452, 3000, 3066, 3088], "bonded_neighbours_Å": {"Si9": "C8 1.74, C11 1.83, C23 1.85", "H102": "Si6 1.55, Al111 1.88", "Al111": "H102 1.88, C112 1.96, C116 1.96, C120 2.01", "C112": "H115 1.09, H114 1.09, H113 1.10, Al111 1.96", "H121": "C120 1.12"}, "bader_charges_e": {"Si9": 2.77, "H102": -0.79, "Al111": 2.37, "C112": -0.74, "H121": -0.14, "sum over the atoms from the gas": 0.05}, "gap_eV": {"r²SCAN+rVV10": 2.48, "HSE06-D3(BJ)": 3.14}, "dipole_e_Å": -0.14, "other_bonds_since_the_reactants": "H102–Al111 formed"}, {"state": "the path's start", "is": "no minimum, but the point from which DFT's free relaxation began, as the potential's search placed it", "energy_eV": -0.49, "lengths_Å": {"Al111–C8": 3.94, "C112–Si9": 3.7, "Al111–C112": 1.96}}, {"state": "the path's end", "is": "a minimum", "energy_eV": -3.3, "lengths_Å": {"Al111–C8": 2.04, "C112–Si9": 1.89, "Al111–C112": 3.37}, "stiff_vibrations_per_cm": [1443, 1463, 3002, 3083, 3128], "bonded_neighbours_Å": {"C8": "Si6 1.87, Si9 1.88, Si26 1.88, Al111 2.04", "Si9": "C8 1.88, C11 1.88, C112 1.89, C23 1.92", "Al111": "H104 1.96, C116 1.97, C120 1.98, C8 2.04, Si6 2.96", "C112": "H115 1.09, H114 1.09, H113 1.10, Si9 1.89"}, "bader_charges_e": {"C8": -2.91, "Si9": 2.89, "Al111": 2.34, "C112": -0.73, "sum over the atoms from the gas": 0.09}, "gap_eV": {"r²SCAN+rVV10": 3.91, "HSE06-D3(BJ)": 4.52}, "dipole_e_Å": -0.1, "other_bonds_since_the_reactants": "Si6–Al111 and H104–Al111 formed"}]}, "structures": {"about": "Positions in Å of the reacting groups and the atoms that hold them, with the vacuum along +z. The slab is periodic in its plane, so two bonded atoms may be printed a cell apart. The minima and saddles are r²SCAN+rVV10's.", "the path's start": "Si6 6.22 2.57 13.35; C8 6.20 4.39 13.35; Si9 4.65 5.11 13.09; C11 4.46 6.91 13.31; C23 3.53 4.39 11.83; Si26 7.11 5.04 11.87; H104 9.10 4.58 14.61; Al111 5.81 4.99 17.22; C112 3.99 4.49 16.67; H113 3.43 4.17 17.56; H114 3.41 5.31 16.24; H115 3.97 3.63 15.99; C116 6.12 6.81 17.86; H117 5.96 6.82 18.94; H118 7.15 7.16 17.70; H119 5.44 7.56 17.44; C120 7.16 3.61 17.52; H121 7.78 3.47 16.63; H122 7.84 3.88 18.34; H123 6.73 2.64 17.76", "the path's end": "Si6 6.22 2.54 13.32; C8 6.26 4.40 13.42; Si9 4.51 5.06 13.43; C11 4.48 6.94 13.31; C23 3.57 4.41 11.88; Si26 7.10 5.03 11.86; H104 9.03 4.59 14.55; Al111 7.19 4.57 15.24; C112 3.82 4.70 15.14; H113 4.50 5.21 15.83; H114 2.83 5.13 15.33; H115 3.80 3.65 15.43; C116 7.31 6.07 16.52; H117 7.51 5.63 17.50; H118 8.11 6.79 16.31; H119 6.39 6.66 16.60; C120 7.36 2.96 16.37; H121 7.30 1.95 15.98; H122 8.30 3.05 16.93; H123 6.56 3.05 17.13"}, "run_times": ["relaxations with the learned potential PET-MAD and D3(BJ) (110 atoms): 23 s on 8 vCPUs (AMD EPYC).", "search for the step's paths with the learned potential PET-MAD and D3(BJ) (123 atoms): 3,332 s on 16 vCPUs (AMD EPYC).", "r²SCAN+rVV10 relaxation in our DFT code, with the learned potential PET-MAD choosing the steps, 3 runs (110 to 123 atoms): 60 to 72 s each on 16 vCPUs (AMD EPYC, Intel Xeon).", "r²SCAN+rVV10 single point in our DFT code, with a search for lower electronic states, 6 runs (110 to 123 atoms): 64 to 207 s each on 16 vCPUs (AMD EPYC, AMD EPYC 9755, Intel Xeon).", "r²SCAN+rVV10 relaxation of a molecule in our DFT code, with the learned potential PET-MAD choosing the steps (13 atoms): 23 s on 8 vCPUs (AMD EPYC).", "r²SCAN+rVV10 single point of a molecule in our DFT code, with a search for lower electronic states, 2 runs (13 atoms): 24 to 87 s each on 8 vCPUs (AMD EPYC, Intel Xeon).", "r²SCAN+rVV10 search for saddles and their ends in our DFT code, with the learned potential PET-MAD choosing the steps (123 atoms): 243 s on 16 vCPUs (AMD EPYC).", "rev-vdW-DF2 single point of a molecule in our DFT code, with a search for lower electronic states (13 atoms): 16 s on 8 vCPUs (AMD EPYC).", "RPBE single point of a molecule in our DFT code, with a search for lower electronic states (13 atoms): 10 s on 8 vCPUs (AMD EPYC).", "HSE06-D3(BJ) single point of a molecule in our DFT code, with a search for lower electronic states (13 atoms): 24 s on 8 vCPUs (AMD EPYC).", "ωB97M-V single point of a molecule in our DFT code, with a search for lower electronic states (13 atoms): 51 s on 8 vCPUs (AMD EPYC).", "rev-vdW-DF2 single point in our DFT code, with a search for lower electronic states (110 atoms): 36 s on 16 vCPUs (AMD EPYC).", "RPBE single point in our DFT code, with a search for lower electronic states (110 atoms): 43 s on 16 vCPUs (AMD EPYC).", "HSE06-D3(BJ) single point in our DFT code, with a search for lower electronic states (110 atoms): 262 s on 16 vCPUs (AMD EPYC).", "ωB97M-V single point in our DFT code, with a search for lower electronic states (110 atoms): 1,570 s on 16 vCPUs (AMD EPYC).", "rev-vdW-DF2 single points on 2 structures in our DFT code, with a search for lower electronic states (123 atoms): 100 s on 16 vCPUs (AMD EPYC).", "RPBE single points on 2 structures in our DFT code, with a search for lower electronic states (123 atoms): 195 s on 16 vCPUs (Intel Xeon).", "HSE06-D3(BJ) single points on 2 structures in our DFT code, with a search for lower electronic states (123 atoms): 1,404 s on 16 vCPUs (AMD EPYC 9755).", "ωB97M-V single points on 2 structures in our DFT code, with a search for lower electronic states (123 atoms): 5,882 s on 16 vCPUs (AMD EPYC 9755).", "r²SCAN+rVV10 single points on 2 structures in our DFT code, with a search for lower electronic states (123 atoms): 654 s on 16 vCPUs (AMD EPYC 9755).", "r²SCAN+rVV10 force constants by finite differences in our DFT code, 3 runs (110 to 123 atoms): 524 to 1,648 s each on 16 vCPUs (Intel Xeon, Intel Xeon 6975P-C).", "r²SCAN+rVV10 force constants by finite differences in our DFT code (13 atoms): 178 s on 8 vCPUs (AMD EPYC)."]}